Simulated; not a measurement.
{"material": "amorphous Zr₆₄Si₃₆ oxide", "family": "amorphous high-κ oxides", "design": {"base": "Zr", "second": "Si", "second_percent": 36, "third": null, "third_percent": 0, "fourth": null, "fourth_percent": 0, "nitrogen": 0}, "nominal_atomic_percent": {"O": 66.67, "Si": 12.0, "Zr": 21.33}, "method": "The learned potential PET-MAD-S 1.6 cooled 6 melts of about 100 atoms (starting temperature 3700 to 4100 K) at 82 to 90 K/ps, with its pressure corrected to DFT's, to 45% of their starting temperature, and then to 300 K in a few ps. r²SCAN+rVV10 then relaxed each glass's atoms and volume at 0 K. Springs kept the hot anions from pairing. So fast a quench leaves more disorder than a real glass has, and the composition may really crystallise or unmix. VASP then calculated the cells in r²SCAN+rVV10 at one k-point, without spin. A cell counts as relaxed if no force is over 0.15 eV/Å. A learned potential proposes how the ions follow a strain or a field, and directions in which it slides are pinned. That can leave one cell's modulus a fifth too high. The moduli are Voigt's averages, an upper bound. Neighbours are counted within 1.32 times the cation's usual distance to its three nearest anions, and their means are over the cations. The mean bond length averages each kind of bond's median. The formation energy is from the elements' crystals and molecules, whose runs had their own cutoff and k-meshes, with no correction. The electrons' responses are plain r²SCAN's. The spectrum is of independent electrons on a finer mesh, with the empty bands raised by HSE06's shift. Tauc's line is fitted where α is 30,000 to 200,000 per cm, and no gap is given where it ends well below the cells' lowest transitions. The index is at 633 nm, from ε∞ in a finite field, with that spectrum's dispersion.", "check_against_measurements": {"summary": "Against measurements on dense films and bulk glasses of oxides and oxynitrides, this method's mean error, and its root-mean-square error in a change, were: density 1% low and 5% (45 cases); Young's modulus 18% low and 21% (29 cases); index 1% high and 3% (34 cases); dielectric constant κ 3% low and 37% (76 cases); Tauc gap 13% low and 23% (31 cases, and 1 with no value). Over amorphous materials of all sorts, they were 1% high and 2% for 50 bond lengths, and 1% high and 13% for 53 coordination numbers. No formation energy or thermal conductivity was compared.", "properties": {"density": {"bar": "met", "least_change_taken_as_resolved": "12%"}, "Young's modulus": {"bar": "missed, with an error in a change of 21% (23% among films), against a bar of 11% and 64% for predicting no change", "least_change_taken_as_resolved": "26%"}, "refractive index": {"bar": "missed, with an error in a change of 4.1% among films, against a bar of 3.5% and 19% for predicting no change", "least_change_taken_as_resolved": "7%"}, "dielectric constant κ": {"bar": "missed, with an error in a change of 37% (45% among films), against a bar of 15% and 90% for predicting no change", "least_change_taken_as_resolved": "57%"}, "Tauc gap": {"bar": "missed, with an error in a change of 23%, against a bar of 9% and 39% for predicting no change", "least_change_taken_as_resolved": "26%"}, "mean bond length": {"bar": "missed, with an error in a change of 2.7% among films, against a bar of 2% and 22% for predicting no change", "least_change_taken_as_resolved": "4%"}, "mean coordination number": {"bar": "missed, with an error in a change of 13% (15% among films), against a bar of 10% and 69% for predicting no change", "least_change_taken_as_resolved": "17%"}}}, "known_limit": "In the comparison with measurements, five of nine films with much La or Zr had a calculated κ of 1.6 to 1.8 times the measured one, though two of LaLuO₃ had a third too little. So a rise in κ that comes from adding either may not be real.", "density_g_per_cm3": {"mean": 4.367, "standard_error": 0.029, "cells": 6}, "youngs_modulus_gpa": {"mean": 111.605, "standard_error": 5.108, "cells": 6}, "refractive_index": {"mean": 1.948, "standard_error": 0.008, "cells": 4}, "static_dielectric_constant": {"mean": 14.267, "standard_error": 0.313, "cells": 4}, "tauc_gap_ev": {"mean": 5.356, "standard_error": 0.048, "cells": 4}, "mean_coordination": {"mean": 5.51, "standard_error": 0.055, "cells": 6}, "mean_bond_length_angstrom": {"mean": 2.002, "standard_error": 0.006, "cells": 6}, "formation_energy_ev_per_atom": {"mean": -3.38, "standard_error": 0.004, "cells": 6}, "reuss_lower_bound_on_youngs_modulus_gpa": 101.383, "neighbours": {"O": {"Si": {"number": 0.73, "median_distance_angstrom": 1.631}, "Zr": {"number": 2.025, "median_distance_angstrom": 2.135}}, "Si": {"O": {"number": 4.056, "median_distance_angstrom": 1.631}}, "Zr": {"O": {"number": 6.328, "median_distance_angstrom": 2.135}}}, "spectrum": {"note": "Near and below the gap it includes the defect states that so fast a quench leaves.", "photon_energy_ev": [4.4, 4.9, 5.4, 5.9, 6.4, 6.9, 7.4, 7.9, 8.4], "epsilon_2": [0.0, 0.001, 0.041, 0.416, 1.437, 2.844, 3.688, 4.052, 4.005]}, "notes_on_the_results": {"remarks": ["HSE06's highest filled and lowest empty levels at Γ, which may be a defect's, lie 5.05, 5.24, 5.11, 5.65 eV apart in the cells. It puts the six levels on each side of the gap 1.18 eV further apart, on average, than r²SCAN does.", "Tauc's line is fitted to the cells' mean r²SCAN spectrum of independent electrons, raised by that much, where α is 30,000 to 200,000 cm⁻¹. α first reaches 10,000 cm⁻¹ at 5.55 eV and 100,000 cm⁻¹ at 6.15 eV.", "The cells' own indices are 1.966, 1.947, 1.926, 1.951, and those cells' mean density is 4.364 g/cm³."]}, "run_times": ["melt and quench on the learned potential PET-MAD-S 1.6 (with VASP's single points, to correct its pressure), 6 runs (99 to 102 atoms): 3,391 to 7,333 s each on 4 vCPUs (AMD EPYC, Intel Xeon).", "r²SCAN+rVV10 relaxation in VASP, 6 runs (99 to 102 atoms): 385 to 1,460 s each on 16 vCPUs (AMD EPYC).", "r²SCAN response to a field in VASP, 4 runs (99 to 102 atoms): 838 to 2,083 s each on 16 vCPUs (AMD EPYC, Intel Xeon).", "r²SCAN+rVV10 force constants in VASP, 4 runs (99 to 102 atoms): 378 to 814 s each on 16 vCPUs (AMD EPYC, Intel Xeon).", "r²SCAN+rVV10 elastic constants in VASP, 6 runs (99 to 102 atoms): 759 to 1,313 s each on 16 vCPUs (AMD EPYC).", "HSE06 levels in VASP, 4 runs (99 to 102 atoms): 153 to 330 s each on 16 vCPUs (AMD EPYC, Intel Xeon).", "r²SCAN optical spectrum in VASP, 4 runs (99 to 102 atoms): 427 to 929 s each on 16 vCPUs (AMD EPYC, Intel Xeon)."]}